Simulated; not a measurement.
{"material": "amorphous Si₃₂Ge₂₅Se₄₃", "nominal_atomic_percent": {"Ge": 25.0, "Se": 43.0, "Si": 32.0}, "how_its_cells_were_made": "A learned potential (a NEP) cooled 6 melts of about 100 atoms (starting temperature 1200 K) at 0.7 K/ps, under 0.3 GPa, and another, PET-MAD, annealed them. VASP, in r²SCAN+rVV10 without spin, then relaxed each glass's atoms and volume at 0 K. The melts were cooled under a load, which was chosen to bring six trial glasses near their measured densities. So fast a quench leaves more disorder than a real glass has, and the composition may really crystallise or unmix.", "cell": "Number 1 of 6. One cell's values scatter about the glass's.", "atoms_in_the_cell": {"Ge": 25, "Se": 43, "Si": 32}, "structure": {"method": "A learned potential's quench, last relaxed in r²SCAN+rVV10 by our DFT code.", "cubic_cell_side_angstrom": 13.78, "positions_angstrom": {"Ge": [[1.56, 5.54, 11.31], [1.35, 9.04, 7.82], [9.46, 10.57, 7.09], [2.97, 3.6, 10.94], [13.48, 5.32, 9.77], [13.72, 8.14, 4.43], [0.53, 5.98, 3.2], [13.6, 7.45, 6.78], [0.15, 9.16, 11.07], [12.42, 4.47, 0.02], [9.89, 8.42, 5.92], [10.65, 7.0, 2.48], [11.21, 7.01, 7.35], [3.75, 9.18, 2.74], [12.13, 5.04, 2.4], [12.4, 7.31, 10.67], [11.42, 0.82, 13.48], [5.13, 4.53, 11.65], [10.32, 4.57, 6.91], [3.79, 7.4, 0.83], [4.58, 5.0, 0.29], [2.51, 3.86, 0.86], [11.42, 6.41, 12.71], [9.52, 10.1, 9.67], [0.78, 13.38, 10.58]], "Se": [[4.01, 11.18, 1.4], [2.06, 1.22, 7.8], [7.89, 5.08, 6.62], [6.54, 11.7, 12.81], [3.72, 8.71, 12.57], [9.66, 0.32, 4.13], [7.61, 13.72, 9.74], [4.74, 12.73, 4.9], [0.74, 2.11, 11.46], [9.58, 2.03, 0.79], [7.84, 4.52, 2.32], [2.55, 1.53, 0.46], [9.06, 5.93, 12.48], [6.93, 7.03, 9.62], [1.19, 11.87, 3.5], [2.19, 2.25, 4.17], [11.14, 3.5, 3.91], [9.79, 13.05, 12.71], [5.99, 7.95, 5.81], [1.15, 7.05, 1.04], [0.15, 10.59, 9.15], [5.62, 10.44, 9.4], [7.47, 12.18, 2.34], [7.61, 11.96, 6.36], [9.63, 4.2, 9.42], [12.15, 13.51, 9.95], [12.72, 9.71, 0.8], [5.65, 1.91, 2.61], [4.34, 5.34, 3.89], [4.27, 13.7, 10.81], [5.42, 2.55, 8.28], [0.22, 12.56, 12.95], [6.48, 7.96, 0.33], [10.63, 10.81, 3.37], [2.81, 10.04, 6.24], [12.67, 0.66, 1.75], [11.53, 11.69, 6.62], [3.01, 5.0, 7.36], [10.16, 1.39, 7.45], [13.28, 0.49, 5.41], [6.69, 2.69, 11.94], [13.51, 3.93, 6.17], [3.1, 8.06, 9.09]], "Si": [[11.31, 8.69, 4.04], [0.87, 5.13, 13.54], [3.43, 1.18, 2.52], [10.82, 1.63, 2.64], [10.56, 11.05, 11.83], [11.1, 0.02, 5.89], [3.2, 3.08, 8.6], [8.41, 6.58, 3.14], [12.4, 2.64, 12.23], [8.04, 6.97, 5.42], [2.37, 4.32, 3.21], [11.0, 8.18, 0.43], [1.8, 9.76, 4.2], [5.93, 1.42, 10.22], [8.9, 10.41, 1.93], [11.83, 3.55, 10.12], [10.54, 7.94, 9.44], [5.88, 9.22, 3.91], [6.06, 12.28, 10.65], [7.48, 8.55, 2.34], [7.33, 9.21, 10.31], [5.58, 4.2, 2.29], [9.47, 9.8, 13.5], [7.34, 9.55, 12.64], [13.74, 1.88, 7.15], [0.74, 5.39, 7.59], [12.84, 10.7, 12.52], [9.05, 6.35, 10.25], [12.06, 1.62, 8.74], [3.36, 12.61, 3.05], [6.57, 11.43, 4.35], [2.17, 7.86, 11.15]]}}, "density": {"method": "The volume that VASP's r²SCAN+rVV10 gave after the learned potential's quench.", "known_error": "It was about 4% under the measured density in 32 chalcogenide glasses and films.", "g_per_cm3": 3.88}, "thermal_conductivity": {"method": "Calculated by the harmonic theory of Allen and Feldman, in r²SCAN+rVV10 without spin, by our plane-wave PAW DFT code. That relaxed the cell's atoms again at its volume, to 0.003 eV/Å, and found its force constants by perturbation theory, at 300 eV and Γ. They were interpolated to 4×4×4 wavevectors, with the long-ranged forces of the Born charges. A mode's diffusivity sums its couplings to the others by the heat flux, and we gave that sum's delta function a Gaussian's standard deviation of 0.57 meV, which is four spacings of the lower half of the modes. The modes have Bose–Einstein statistics, and the structure is frozen at every temperature. Anharmonicity, the long free paths of sound waves, any electrons' heat and a film's interfaces are left out.", "known_error": "It usually reads low, and it failed its check on changes. For about 35 chalcogenide glasses and films at room temperature, it gave a median of about 0.75 of the measured value, and 0.6 to 1.15 for eight in ten. Most bulk selenides read about 0.7, as did Ge₂Sb₂Te₅, the best-measured film, while one laboratory's films and two Te-rich glasses mostly read high. It followed the changes among bulk Ge–Ga–Se glasses, but among like tellurides it did worse than assuming none. Other temperatures are unchecked, and many such glasses soften or crystallise below 600 K.", "at_300_k_w_per_m_k": 0.21, "along_x_y_and_z_at_300_k_w_per_m_k": [0.184, 0.221, 0.226], "by_temperature_w_per_m_k": {"100 K": 0.175, "150 K": 0.193, "200 K": 0.202, "250 K": 0.207, "300 K": 0.21, "400 K": 0.214, "500 K": 0.215, "600 K": 0.216}}, "dielectric_response": {"method": "Perturbation theory in r²SCAN+rVV10 by our DFT code, on one shifted k-point, with the ions' part from the harmonic modes at Γ. One soft mode can dominate that part in a cell.", "known_error": "These weren't checked against measurements, and defect levels in a quenched cell's gap can inflate them. In 99 chalcogenide cells the electronic constant was a median 6% above that of a method in VASP, and the static one 9%.", "electronic_dielectric_constant": 8.38, "static_dielectric_constant": 11.2, "mean_born_charges_e": {"Ge": 0.79, "Se": -1.53, "Si": 1.45}}, "run_times": ["r²SCAN+rVV10 relaxation, perturbation theory with a field and Allen–Feldman sums in our DFT code (100 atoms): 730 s on 16 vCPUs (AMD EPYC)."]}